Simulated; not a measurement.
{"formula": "Cs4LaCe3S8", "space_group": "R-3m", "property": "Bader charges", "method": {"name": "r²SCAN+rVV10, with Bader's analysis of the density", "program": "our DFT code", "known_error": "In our tests on over 100 crystals, our DFT code's and VASP's mean charges of an element differed by 0.01 e in the median, and by about 0.3 e at most, in perchlorates, where our DFT code's match a calculation with all the electrons."}, "notes": ["A Bader charge is not an oxidation state: in a salt it's usually smaller, and in an alloy it also counts how the atoms share the space.", "Our own script averages the atoms' charges, and gives any maximum of the density on a bond between two like atoms of a non-metal or metalloid to those atoms.", "The remaining notes are on the crystal's structure and ground state.", "r²SCAN leaves the 4f electron of trivalent Ce at the Fermi level, which can make an insulator a metal. A partly filled 4f shell has several states in r²SCAN, and a calculation can end in one that is up to 0.1 eV per atom above the lowest.", "Beside the open 4f shell of trivalent Ce, Eu or Yb, the gap in r²SCAN+rVV10 usually opens at the 4f levels, and was 4 to 8 times too narrow in our tests on five oxides.", "r²SCAN+rVV10 can choose the wrong magnetic order, or give one to a crystal that really has none."], "caution": "The crystal's structure or ground state is in some doubt; see the notes after the results.", "values": {"mean_charges_e": {"Cs": 0.79, "La": 1.92, "Ce": 1.89, "S": -1.34}, "mean_basin_volumes_Å3": {"Cs": 37.3, "La": 21.6, "Ce": 20.9, "S": 34.2}}, "structure": {"cell": {"a": 8.542, "c": 24.077}, "sites": [["Cs", "3a", 0, 0, 0], ["Cs", "9e", 0.5, 0, 0], ["La", "3b", 0, 0, 0.5], ["Ce", "9d", 0.5, 0, 0.5], ["S", "6c", 0, 0, 0.2291], ["S", "18h", 0.1654, 0.8346, 0.1039]], "relaxed_in": "r²SCAN+rVV10", "starting_structure": "a calculated one from the Alexandria database"}, "ground_state": {"method": "r²SCAN+rVV10", "program": "our DFT code", "energy_above_hull_meV_per_atom": 3, "magnetic_order": "ferromagnetic", "kind_of_order_is_decided_in_this_method": false}, "notes_on_the_results": {"notes": ["The remaining notes are on the crystal's structure and ground state.", "The magnetic order is undecided, since the lowest states are too close to rank with confidence."]}, "run_times": {"this_property": ["Our DFT code, r²SCAN+rVV10 single point with Bader charges (16 atoms, 108 k-points, spin-polarised): 79 s on 16 vCPUs (Intel Xeon)."]}}